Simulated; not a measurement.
{"material": "amorphous SiO₂/largely crystalline HfO₂ with an oxide layer of Te", "family": "dipole layers between amorphous silica and largely crystalline hafnia", "design": {"dopant": "Te", "codopant": null, "share": 50}, "added_cations_1e14_per_cm2": {"Te": 7.26}, "method": "Learned potentials made this structure. NEP89 quenched the two films, and PET-MAD relaxed them, and then, with every mass set to 25 u, melted the middle of the stack at 5000 K, held it at 3200 K for 4.5 ps, cooled it to 1400 K in 9 ps and then to 100 K, and relaxed it. r²SCAN at 500 eV (PAW, Γ point, dipole correction) then relaxed it for up to 12 steps, towards 0.12 eV/Å. Atoms tagged 0 stayed where the potentials put them, and those tagged 2 moved as one body. The undoped stacks' and crystalline oxides' values were calculated beforehand in the DFT code, with the same PAW files. A threshold shift is the vacuum step of a blank, which is the same stack with a layer of HfO₂, less this stack's.", "check_against_measurements": "This method missed its check: for six elements, differences between mean shifts were 0.32 V off, where 0.25 was allowed and predicting no change gives 0.44. That supports a large change's direction, and not its size. The other quantities are unchecked. No measured shift was compared for Te.", "limits": "There is no silicon channel, gate metal or fixed charge, and the layer was put at the interface by hand. The potentials have no explicit long-range electrostatics. PET-MAD's energies favour large dipoles more than r²SCAN's do, so it probably exaggerates differences between layers. The slab's free faces can set its gap. The melt's height is fixed by an assumed volume for each oxide, which the added thickness mostly repeats.", "note": "This is one small glass. Its step scatters from glass to glass by 0.6 to 1.2 V, depending on the layer, so only the mean of many is a prediction. A state's shares are as the DFT code divides it among the atoms, and another division would give other shares.", "zero_of_the_shifts": "The blank only adds HfO₂ to HfO₂, which should shift nothing, yet its vacuum step lies 0.26 ± 0.05 V from that of the stack with no layer, for an unknown cause. So the zero of these shifts is unsure by about that much, and those from the blank were mostly more negative than the measured ones.", "threshold_shift_of_all_cells_V": {"mean": -0.907, "standard_error": 0.072, "cells": 128, "mean_from_the_stack_with_no_layer": -0.642}, "r2SCAN": {"vacuum_step_hafnia_less_silica_eV": -0.217, "slab_gap_eV": 3.363, "highest_filled_state_shares": {"O": 0.84, "Si": 0.0, "Hf": 0.06, "Te": 0.1}, "lowest_empty_state_shares": {"O": 0.43, "Si": 0.0, "Hf": 0.05, "Te": 0.52}, "threshold_shift_V": -1.178, "largest_force_left_eV_per_angstrom": 0.58, "dopants": {"Te": {"effective_coordination_number": 3.34, "oxygen_bond_angstrom": 1.92, "share_of_its_oxygens_on_Si": 0.08, "share_of_its_oxygens_on_Hf": 0.71}}, "Si_O_Si_bridges": 47, "oxygens_on_one_Si": 2, "O_O_bonds": 0}, "structure_from_the_learned_potentials": {"cell_angstrom": [10.5, 10.5, 30.0], "elements": "O O Si O Si O O O O O Si Si O O O O O O O Si O O Si O O O O O Si O O O O Si O Si O Si O O Si O O O Si O O O Si O Si Si Si Si Si O O O O O O O O O Si Si Si Si O Si O Si O O O Hf O O O O O O O Hf Hf O O O O O Hf Hf O O O O O O Hf Hf O O Hf O Hf O O Hf Hf O Hf Hf O O Hf O Hf O O Hf O O O O O O Hf O Hf O O Hf O O O Hf O Hf Hf O O Hf Hf O O O Te O Te Te O O O Te O Te O Te O O O O O Te Te O O O", "tags": "111011001000011111000100110010101011101010011011010000000011000001111111212212121112222111212211112111111221122112221222212122221122111211222112111111111111111111111111", "positions_angstrom": [[2.46, 3.545, 11.998], [10.216, 4.658, 9.507], [2.432, 0.28, 9.442], [2.556, 7.418, 8.699], [2.23, 1.964, 12.058], [8.583, 1.743, 12.957], [2.048, 0.667, 7.872], [3.734, 3.728, 5.938], [1.422, 9.58, 9.843], [0.396, 8.59, 7.654], [4.088, 7.032, 8.348], [5.14, 9.681, 6.819], [4.251, 5.845, 7.261], [5.24, 0.31, 14.768], [3.914, 10.182, 9.8], [7.565, 4.057, 12.355], [0.191, 7.302, 9.888], [0.816, 5.576, 11.711], [7.866, 5.01, 7.549], [4.957, 4.532, 6.622], [5.914, 10.472, 8.021], [8.237, 10.482, 9.262], [1.022, 4.642, 8.512], [4.654, 8.32, 7.558], [7.083, 1.898, 10.802], [6.268, 9.008, 10.164], [7.579, 8.41, 7.85], [7.849, 2.363, 8.288], [9.837, 1.142, 12.107], [9.134, 9.117, 5.777], [9.808, 10.028, 12.27], [1.551, 3.405, 7.6], [7.063, 4.456, 9.863], [1.189, 8.236, 9.002], [5.319, 10.477, 12.104], [10.199, 5.924, 10.566], [4.314, 8.183, 11.587], [7.139, 3.821, 8.368], [3.516, 5.788, 11.76], [9.204, 5.132, 5.406], [2.249, 4.939, 11.251], [6.347, 9.361, 5.744], [3.873, 10.435, 6.146], [2.233, 4.87, 9.608], [4.913, 9.517, 10.901], [7.524, 7.031, 5.663], [6.165, 6.167, 11.791], [2.257, 1.487, 10.498], [2.306, 0.413, 6.288], [3.361, 1.36, 13.059], [7.704, 5.474, 6.0], [7.001, 9.549, 8.844], [0.225, 5.644, 5.794], [2.143, 3.384, 6.058], [7.676, 8.526, 6.224], [5.615, 3.677, 7.839], [6.231, 4.824, 5.594], [2.024, 1.841, 5.555], [4.904, 6.555, 9.623], [9.627, 1.665, 10.544], [0.423, 7.21, 5.338], [0.58, 5.734, 7.387], [1.295, 9.807, 5.622], [1.266, 4.502, 5.229], [0.193, 8.676, 6.062], [4.739, 6.676, 11.221], [7.359, 5.207, 11.247], [8.227, 1.528, 9.693], [8.72, 6.096, 11.174], [7.268, 2.466, 12.335], [5.906, 2.231, 13.16], [4.921, 0.95, 13.32], [9.115, 6.94, 22.936], [5.849, 2.8, 19.563], [7.365, 9.692, 24.71], [5.618, 8.403, 24.33], [3.918, 0.309, 21.143], [2.12, 4.42, 22.746], [2.591, 8.704, 18.628], [3.869, 2.01, 24.769], [9.332, 1.347, 16.025], [7.291, 8.84, 15.828], [3.856, 5.662, 21.065], [9.122, 3.161, 24.334], [0.367, 0.576, 23.236], [5.623, 4.411, 22.75], [0.371, 2.01, 24.763], [8.984, 5.963, 19.327], [8.78, 2.512, 20.181], [7.379, 8.163, 20.808], [9.116, 8.404, 24.329], [8.992, 9.385, 20.426], [3.863, 9.694, 24.704], [7.367, 7.252, 24.757], [7.352, 0.26, 20.937], [2.091, 0.786, 19.507], [3.795, 8.338, 20.768], [8.611, 8.462, 18.508], [7.367, 5.82, 23.23], [8.878, 9.88, 16.91], [5.638, 8.242, 18.913], [9.044, 0.344, 18.908], [5.611, 9.451, 20.618], [0.644, 2.933, 21.079], [2.13, 9.561, 20.565], [3.864, 7.254, 24.756], [3.867, 4.449, 24.702], [2.076, 4.385, 20.528], [3.964, 1.692, 19.533], [0.363, 9.695, 24.701], [3.866, 5.823, 23.23], [7.23, 6.912, 19.143], [7.339, 5.248, 21.034], [7.371, 2.007, 24.771], [3.868, 0.576, 23.242], [0.369, 4.45, 24.698], [3.969, 6.993, 19.227], [5.621, 9.662, 22.752], [2.118, 6.942, 22.932], [5.622, 3.158, 24.337], [2.12, 1.69, 22.948], [0.126, 0.316, 21.008], [5.617, 6.936, 22.94], [0.669, 7.276, 17.178], [2.115, 9.666, 22.746], [9.12, 4.415, 22.747], [2.12, 3.162, 24.332], [5.62, 1.687, 22.955], [7.23, 1.426, 19.019], [9.822, 9.104, 15.219], [9.118, 1.69, 22.95], [7.369, 0.573, 23.243], [0.419, 5.671, 21.169], [1.637, 8.826, 13.697], [0.461, 10.047, 17.455], [2.116, 8.406, 24.326], [2.217, 6.018, 19.224], [5.451, 4.382, 20.685], [0.366, 5.825, 23.224], [7.372, 4.448, 24.705], [9.111, 9.665, 22.75], [9.307, 4.416, 20.627], [0.339, 6.625, 19.084], [0.368, 7.254, 24.752], [0.755, 1.685, 12.661], [2.83, 3.402, 18.734], [5.634, 9.63, 16.258], [7.447, 6.243, 17.151], [4.065, 6.413, 15.334], [10.362, 8.578, 13.481], [0.368, 8.35, 20.274], [3.734, 3.125, 20.957], [5.765, 5.471, 15.058], [7.561, 6.055, 15.346], [5.546, 5.685, 19.135], [1.731, 8.825, 16.897], [7.076, 0.394, 17.188], [9.267, 3.125, 16.562], [7.875, 3.013, 17.766], [3.9, 1.598, 17.317], [3.867, 6.88, 17.118], [5.46, 0.336, 19.167], [8.237, 4.219, 15.25], [2.69, 2.962, 16.866], [0.121, 1.751, 19.645], [4.882, 8.115, 14.977], [0.301, 4.391, 19.071], [3.697, 4.282, 16.071]]}, "structure_after_r2SCAN": {"cell_angstrom": [10.5, 10.5, 30.0], "elements": "O O Si O Si O O O O O Si Si O O O O O O O Si O O Si O O O O O Si O O O O Si O Si O Si O O Si O O O Si O O O Si O Si Si Si Si Si O O O O O O O O O Si Si Si Si O Si O Si O O O Hf O O O O O O O Hf Hf O O O O O Hf Hf O O O O O O Hf Hf O O Hf O Hf O O Hf Hf O Hf Hf O O Hf O Hf O O Hf O O O O O O Hf O Hf O O Hf O O O Hf O Hf Hf O O Hf Hf O O O Te O Te Te O O O Te O Te O Te O O O O O Te Te O O O", "tags": "111011001000011111000100110010101011101010011011010000000011000001111111212212121112222111212211112111111221122112221222212122221122111211222112111111111111111111111111", "positions_angstrom": [[2.319, 3.567, 11.977], [10.211, 4.654, 9.5], [2.4, 0.305, 9.443], [2.556, 7.418, 8.699], [2.075, 1.994, 11.942], [8.476, 1.711, 12.942], [2.048, 0.667, 7.872], [3.734, 3.728, 5.938], [1.439, 9.57, 9.847], [0.396, 8.59, 7.654], [4.088, 7.032, 8.348], [5.14, 9.681, 6.819], [4.251, 5.845, 7.261], [4.753, 0.474, 14.71], [3.896, 10.284, 9.868], [7.559, 4.029, 12.318], [0.16, 7.305, 9.846], [0.78, 5.63, 11.692], [7.866, 5.01, 7.549], [4.957, 4.532, 6.622], [5.914, 10.472, 8.021], [8.228, 10.484, 9.26], [1.022, 4.642, 8.512], [4.654, 8.32, 7.558], [7.018, 1.882, 10.764], [6.24, 9.019, 10.152], [7.579, 8.41, 7.85], [7.849, 2.363, 8.288], [9.725, 1.115, 12.091], [9.134, 9.117, 5.777], [9.643, 10.0, 12.196], [1.551, 3.405, 7.6], [7.041, 4.466, 9.85], [1.189, 8.236, 9.002], [5.349, 10.426, 12.156], [10.171, 5.94, 10.542], [4.284, 8.182, 11.557], [7.139, 3.821, 8.368], [3.488, 5.784, 11.751], [9.204, 5.132, 5.406], [2.199, 4.971, 11.246], [6.347, 9.361, 5.744], [3.873, 10.435, 6.146], [2.225, 4.892, 9.601], [4.898, 9.535, 10.915], [7.524, 7.031, 5.663], [6.133, 6.148, 11.793], [2.074, 1.57, 10.373], [2.306, 0.413, 6.288], [3.26, 1.32, 12.78], [7.704, 5.474, 6.0], [7.001, 9.549, 8.844], [0.225, 5.644, 5.794], [2.143, 3.384, 6.058], [7.676, 8.526, 6.224], [5.615, 3.677, 7.839], [6.231, 4.824, 5.594], [2.024, 1.841, 5.555], [4.904, 6.552, 9.62], [9.571, 1.688, 10.545], [0.423, 7.21, 5.338], [0.58, 5.734, 7.387], [1.295, 9.807, 5.622], [1.266, 4.502, 5.229], [0.193, 8.676, 6.062], [4.713, 6.67, 11.216], [7.341, 5.198, 11.244], [8.194, 1.53, 9.686], [8.687, 6.106, 11.141], [7.187, 2.456, 12.302], [5.792, 2.26, 13.084], [4.776, 1.005, 13.218], [8.068, 7.502, 22.765], [4.832, 3.288, 19.51], [6.318, 10.255, 24.538], [4.571, 8.966, 24.159], [2.904, 0.864, 20.97], [1.073, 4.982, 22.575], [1.681, 9.301, 18.476], [2.822, 2.572, 24.597], [8.263, 1.873, 15.97], [6.691, 9.241, 15.727], [2.81, 6.222, 20.892], [8.074, 3.723, 24.163], [-0.68, 1.138, 23.064], [4.576, 4.974, 22.578], [-0.676, 2.572, 24.592], [7.935, 6.356, 19.049], [7.745, 3.075, 19.924], [6.358, 8.717, 20.639], [8.069, 8.967, 24.157], [8.005, 9.914, 20.304], [2.816, 10.256, 24.533], [6.32, 7.814, 24.585], [6.316, 0.813, 20.779], [1.06, 1.39, 19.4], [2.802, 8.882, 20.617], [7.817, 8.869, 18.449], [6.32, 6.383, 23.058], [8.094, 10.41, 16.81], [4.656, 8.75, 18.729], [8.045, 0.846, 18.784], [4.587, 9.987, 20.447], [-0.427, 3.507, 20.908], [1.14, 10.112, 20.409], [2.817, 7.816, 24.584], [2.82, 5.011, 24.53], [1.019, 4.987, 20.356], [2.946, 2.259, 19.376], [-0.684, 10.257, 24.529], [2.818, 6.385, 23.058], [6.212, 7.368, 19.038], [6.3, 5.848, 20.843], [6.324, 2.57, 24.6], [2.821, 1.138, 23.071], [-0.678, 5.013, 24.526], [2.929, 7.536, 19.059], [4.574, 10.225, 22.58], [1.071, 7.504, 22.761], [4.574, 3.72, 24.165], [1.073, 2.252, 22.776], [-0.902, 0.886, 20.857], [4.57, 7.498, 22.768], [-0.281, 7.912, 17.034], [1.068, 10.228, 22.575], [8.072, 4.977, 22.575], [1.073, 3.724, 24.161], [4.573, 2.249, 22.783], [6.19, 1.92, 18.892], [9.26, 9.804, 15.096], [8.071, 2.253, 22.779], [6.322, 1.135, 23.072], [-0.672, 6.252, 20.994], [0.827, 8.44, 13.911], [-0.416, 10.624, 17.414], [1.069, 8.968, 24.154], [1.129, 6.686, 19.121], [4.392, 4.92, 20.531], [-0.681, 6.387, 23.053], [6.325, 5.011, 24.533], [8.064, 10.228, 22.578], [8.283, 4.95, 20.454], [-0.777, 7.238, 18.908], [-0.679, 7.817, 24.58], [0.656, 1.638, 12.627], [1.846, 4.045, 18.572], [4.983, 9.85, 16.244], [6.327, 6.751, 17.04], [3.006, 6.603, 15.243], [9.579, 8.686, 13.623], [-0.606, 8.918, 20.171], [2.679, 3.694, 20.786], [4.584, 5.464, 15.269], [6.198, 6.554, 15.237], [4.487, 6.197, 18.973], [0.828, 9.408, 16.756], [6.142, 0.668, 17.155], [8.079, 3.672, 16.489], [6.571, 3.42, 17.512], [2.77, 2.197, 17.148], [2.73, 7.337, 16.928], [4.402, 0.858, 18.97], [7.231, 4.762, 15.151], [1.422, 3.444, 16.826], [-0.884, 2.29, 19.484], [4.525, 7.937, 15.032], [-0.66, 4.966, 18.91], [2.119, 4.795, 15.769]]}, "run_times": ["melt and quench of 2 cells with the learned potential PET-MAD, 64 runs (168 atoms): 2,813 to 6,024 s each on 4 vCPUs (AMD EPYC, Intel Xeon).", "r²SCAN relaxation, 128 runs (168 atoms): 122 to 810 s each on 16 vCPUs (AMD EPYC, Intel Xeon).", "HSE06 single point, 4 runs (168 atoms): 427 to 714 s each on 16 vCPUs (AMD EPYC, Intel Xeon)."]}